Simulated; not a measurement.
{"formula": "SrCuScSeS2", "space_group": "Cmcm", "property": "electric field gradients and quadrupole couplings", "method": {"name": "r²SCAN", "program": "dft", "known_error": "In our tests on 74 crystals, 83 quadrupole couplings of various elements lay typically 10% from the measured ones, and within 25% four times in five, though small ones can be far off."}, "notes": ["The gradients are for atoms at rest. Vzz is the tensor's principal value of largest size. A coupling is the size of eQVzz/h, for the isotope's tabulated quadrupole moment Q (Stone, IAEA, INDC(NDS)-0833, 2021).", "The remaining notes are on the crystal's structure and ground state.", "r²SCAN puts Cu's and Ag's filled d levels too high, so such a compound's gap is typically 0.6 to 1.1 eV too narrow, and can close."], "structure": {"cell": {"a": 3.869, "b": 13.177, "c": 10.028}, "sites": [["Sr", "4c", 0, 0.2385, 0.25], ["Cu", "4c", 0, 0.5299, 0.25], ["Sc", "4a", 0, 0, 0], ["Se", "4c", 0, 0.9184, 0.25], ["S", "8f", 0, 0.3725, 0.562]], "relaxed_in": "r²SCAN", "starting_structure": "a calculated one from the Open Quantum Materials Database"}, "values": {"sites": {"Sr": {"Vzz_1e21_V_per_m2": 2.35, "asymmetry": 0.34, "isotope": "87Sr", "quadrupole_coupling_size_MHz": 17.3, "highest_NQR_line_MHz": 2.86}, "Cu": {"Vzz_1e21_V_per_m2": 1.96, "asymmetry": 0.62, "Vzz_axis": "along a", "isotope": "63Cu", "quadrupole_coupling_size_MHz": 10.4, "highest_NQR_line_MHz": 5.54}, "Sc": {"Vzz_1e21_V_per_m2": 0.98, "asymmetry": 0.56, "isotope": "45Sc", "quadrupole_coupling_size_MHz": 5.19, "highest_NQR_line_MHz": 1.08}, "Se": {"Vzz_1e21_V_per_m2": -4.36, "asymmetry": 0.15}, "S": {"Vzz_1e21_V_per_m2": 3.08, "asymmetry": 0.5, "isotope": "33S", "quadrupole_coupling_size_MHz": 5.18, "highest_NQR_line_MHz": 2.69}}}, "ground_state": {"method": "r²SCAN", "program": "dft", "energy_above_hull_meV_per_atom": 24, "magnetic_order": "none"}, "notes_on_the_results": {"notes": ["By Löwdin's projections, Cu's d orbitals hold 9.76 electrons, and dxy + dx²−y² − (dxz + dyz)/2 − dz² is −0.02, with z along the axis of Vzz. These counts move charge from anions to cations, so they compare only between sites with like neighbours, and to about 0.03 electron. A positive imbalance makes Vzz more positive, but uneven p orbitals, which aren't counted, often outweigh it."]}, "run_times": {"this_property": ["r²SCAN single point with electric field gradients (12 atoms, 160 k-points): 60 s on 4 vCPUs (Intel Xeon).", "r²SCAN single point (12 atoms, 160 k-points): 27 s on 4 vCPUs (AMD EPYC).", "Together these used 5.8 vCPU-minutes."]}}